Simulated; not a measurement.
{"what": "The least recoil energy that knocks Br off a surface, as in sputtering and in the ion step of plasma atomic layer etching", "surface": "bare Si(100), with buckled dimers (p(2×2)), then modified (added HBr: 2 in the cell, or 1.7 per nm²)", "kick": "It's given to the Br atom, along the outward normal.", "series": "Other records change the material, its ending, the modifier, its coverage, the kicked atoms or the angle.", "method": "Born–Oppenheimer molecular dynamics in plane-wave PAW DFT, with r²SCAN in VASP, a cutoff of 400 eV and no dipole correction. It has a shifted 2×2 mesh, Gaussian smearing of 0.08 eV, whose free energy it follows, and the PAW files Br, H and Si.", "search": "The kicked atoms are given one common velocity, and the rest start still, at 0 K. Velocity Verlet moves them on VASP's forces, with no thermostat and a time step that keeps each move under about 0.1 Å. As bonds stretch, the electrons are solved again from spin-polarised starts, and a lower state is taken. A trial near the threshold then goes back to about where that state became the lower. The energy that it still gains is added to the outward motion of the kicked atoms and their ligands. A trial ends once the leading atom has turned back, or has come clear, with whatever it carries, by 2.5 Å more than the covalent radii's sum and at least 4 Å, or by 0.8 Å less once it's over the whole slab and pulled by under 0.2 eV/Å. One that does neither in 1.6 ps or 700 steps, or that nears the slab's next image, counts as not leaving. One that is clear counts as leaving if it has energy to spare. That is its kinetic energy along the normal, less the binding that remains and the numerical drift of the total energy, of which a hot molecule, or one with atoms that weren't kicked, is charged only its rise's share. The binding comes from the slab and the fragment calculated apart, each neutral and as it stands. Kicks are tried until one that takes it off and one that doesn't lie within 6%. That assumes that a stronger kick never does less, which can fail where the atom runs into others or can take them with it. Where that seemed likely, a weaker kick was tried too.", "limits": "This is one site and one direction, and counts only the first flight. What leaves is taken to be neutral, and the electrons stay in their lowest state that was found. Their total spin is free to change, which a real flight may be too quick for, and would then cost more. There are no vibrations, which would spread the threshold, and no spin–orbit coupling, which would lower it for a heavy open-shell atom. It isn't the ion energy at which sputtering begins, since an ion passes on only part of its energy, and that has to be turned outwards.", "check_against_measurements": "Three thresholds in r²SCAN were checked against electron-beam damage. A threshold's largest part is the energy to free an atom, which was checked by 24 elements' cohesive energies, without zero-point or spin–orbit terms. In r²SCAN those are a mean of 0.36 eV (6%) off, and the differences between elements 0.51 eV (25%), of which 94% have the right sign. The three thresholds meet the marks that were set beforehand, but those differences miss theirs, of 20%, so a comparison between elemental solids is rough. Its bonds to other elements weren't checked.", "slab": "Br₂H₁₈Si₅₆, over 118 Å². The slab was cut from the bulk crystal, with 7 atomic layers and an H-capped back. The lowest 2 layers and their H are held. Of the surface before its modification: The p(2×2) buckling stands in for the real face's closely related c(4×2). The modified layer is the lowest, in r²SCAN+rVV10 in our DFT code, of those that learned potentials proposed after 4,446 trial structures. A plasma leaves a layer that is less ordered, and often thicker. Its lattice is r²SCAN+rVV10's, from our DFT code. Its free atoms were relaxed in r²SCAN in VASP, to a largest force of 0.03 eV/Å.", "threshold_in_r²SCAN": {"eV": 4.79, "between_eV": [4.768, 5.03], "found": "where the spare energy vanishes, by interpolation", "the_Br_leaves_just_above_it_as": "Br", "ratio_to_the_frozen_removal_energy": 1.32}, "the_kicked_atoms": {"about": "In r²SCAN, before the kick. Bonds are judged by distance, up to 1.25 times the covalent radii's sum, but none is counted between a compound's cations, and only one for an H on a non-metal. Bader's charges scatter by about 0.1 e between like atoms, and divide a bond between the host's own atoms unreliably.", "kicked_mass_Da": 79.9, "depth_of_the_Br_under_the_highest_atom_Å": 0.0, "bonds_to_the_rest_Å": {"Br–Si": [2.25]}, "Bader_charges_e": {"the_kicked_Br": -0.67, "mean_of_the_atoms_that_hold_it": {"Si": 0.51}}, "the_slab's_gap_on_these_k_points_eV": 0.78}, "frozen_removal_energy": {"about": "The energy to take the kicked atoms far away with every atom frozen, theirs and the slab's, as single points on the r²SCAN structure. The slab and the free atoms are each neutral, and each the lowest that a few starting spins led to. The other methods start from r²SCAN's electronic states, and only rVV10 has long-range dispersion. Nothing relaxes, so it's more than a desorption energy.", "eV": {"r²SCAN": 3.64, "r²SCAN+rVV10": 3.76, "PBEsol": 3.83, "RPBE": 3.32, "HSE06": 3.6}, "the_methods": "agree that it costs energy", "spread_eV": 0.51, "spread_%_of_r²SCAN's": 14.0, "moments_in_r²SCAN_μB": {"free Br": 1, "the slab that is left": 1.0}}, "trials_in_r²SCAN": [{"kick_eV": 4.768, "outcome": "Br comes clear, but would fall back", "after_fs": 161, "steps_calculated": 76, "highest_rise_Å": 3.01, "kinetic_energy_along_the_normal_eV": 0.45, "binding_that_remains_eV": 0.47, "spare_eV": -0.03, "gained_by_changes_of_spin_state_eV": 0.04, "drift_of_the_total_energy_%_of_the_kick": 0.1}, {"kick_eV": 5.03, "outcome": "Br leaves", "after_fs": 146, "steps_calculated": 67, "highest_rise_Å": 3.06, "kinetic_energy_along_the_normal_eV": 0.74, "binding_that_remains_eV": 0.45, "spare_eV": 0.26, "gained_by_changes_of_spin_state_eV": 0.04, "drift_of_the_total_energy_%_of_the_kick": 0.7}, {"kick_eV": 5.397, "outcome": "Br leaves", "after_fs": 135, "steps_calculated": 62, "highest_rise_Å": 3.16, "kinetic_energy_along_the_normal_eV": 1.14, "binding_that_remains_eV": 0.43, "spare_eV": 0.67, "gained_by_changes_of_spin_state_eV": 0.02, "drift_of_the_total_energy_%_of_the_kick": 0.8}], "the_slowest_flight_that_left": {"about": "In r²SCAN, after the kick of 5.03 eV. The rise, the kinetic energy and the pull are along the normal, for the centre of mass of the kicked atoms with any ligands that hung on them, less any that have broken away. Their moment is that within the PAW spheres, which hold only part of it.", "columns": ["fs", "rise_Å", "kinetic_energy_eV", "the_cell's_potential_energy_eV", "pull_back_eV_per_Å", "moment_μB"], "rows": [[16.19, 0.54, 4.19, 0.78, 2.21, 0.0], [31.59, 1.0, 3.17, 1.63, 2.18, 0.0], [51.39, 1.5, 2.16, 2.56, 1.85, 0.0], [77.79, 2.03, 1.32, 3.39, 1.28, 0.0], [106.39, 2.5, 0.96, 3.77, 0.57, 0.38], [141.59, 3.0, 0.76, 3.99, 0.24, 0.41]], "hardest_pull_eV_per_Å": 2.27, "at_a_rise_of_Å": 0.75, "as_Br_comes_clear": {"angle_from_the_normal_deg": 18, "kinetic_energy_of_its_sideways_motion_eV": 0.08, "kinetic_energy_of_the_slab_eV": 0.26, "largest_move_of_an_atom_of_the_slab_Å": 0.53}}, "least_energy_of_a_particle_that_could_give_the_kick": {"about": "By the kinematics of one elastic head-on collision, from the r²SCAN threshold. They hold only for one direct hit from behind the atom, as by an electron that has crossed a thin foil, and aren't thresholds for a plasma's ions.", "an_ion_eV": {"He": 26.4, "Ne": 7.44, "Ar": 5.39, "Kr": 4.79, "Xe": 5.09}, "an_electron_keV": 152.0}, "tests_of_the_method": {"The frozen removal energy in r²SCAN on a Γ-centred 3×3 mesh": {"eV": 3.64, "difference_eV": 0.0, "difference_%": 0.0}}, "structure": {"about": "In Å, with atoms counted from 0.", "cell": [[10.872, 0.0, 0.0], [0.0, 10.872, 0.0], [0.0, 0.0, 25.0]], "symbols": ["Si", "Si", "Si", "Si", "Si", "Si", "Si", "Si", "Si", "Si", "Si", "Si", "Si", "Si", "Si", "Si", "H", "H", "H", "H", "H", "H", "H", "H", "H", "H", "H", "H", "H", "H", "H", "H", "Si", "Si", "Si", "Si", "Si", "Si", "Si", "Si", "Si", "Si", "Si", "Si", "Si", "Si", "Si", "Si", "Si", "Si", "Si", "Si", "Si", "Si", "Si", "Si", "Si", "Si", "Si", "Si", "Si", "Si", "Si", "Si", "Si", "Si", "Si", "Si", "Si", "Si", "Si", "Si", "H", "Br", "Br", "H"], "positions": [[5.436, 5.436, 2.928], [8.154, 8.154, 2.928], [5.436, 0.0, 2.928], [8.154, 2.718, 2.928], [0.0, 5.436, 2.928], [2.718, 8.154, 2.928], [0.0, 0.0, 2.928], [2.718, 2.718, 2.928], [9.513, 6.795, 4.287], [1.359, 9.513, 4.287], [9.513, 1.359, 4.287], [1.359, 4.077, 4.287], [4.077, 6.795, 4.287], [6.795, 9.513, 4.287], [4.077, 1.359, 4.287], [6.795, 4.077, 4.287], [4.622, 4.638, 2.007], [6.25, 6.233, 2.007], [7.356, 7.339, 2.007], [8.951, 8.968, 2.007], [4.644, 10.056, 2.0], [6.227, 0.815, 2.0], [7.338, 1.927, 2.0], [8.969, 3.509, 2.0], [0.791, 6.251, 2.0], [10.08, 4.62, 2.0], [3.533, 8.945, 2.0], [1.903, 7.362, 2.0], [0.814, 0.798, 2.007], [10.057, 10.074, 2.007], [1.92, 1.904, 2.007], [3.515, 3.532, 2.007], [8.189, 5.404, 5.646], [0.024, 8.131, 5.642], [8.124, 0.035, 5.642], [10.848, 2.741, 5.642], [2.683, 5.467, 5.646], [5.422, 8.166, 5.646], [2.747, 10.837, 5.642], [5.449, 2.705, 5.646], [1.345, 6.797, 7.099], [4.082, 9.494, 7.088], [1.359, 1.346, 6.901], [4.059, 4.086, 6.92], [6.812, 6.785, 6.92], [9.513, 9.526, 6.9], [6.789, 1.377, 7.088], [9.526, 4.075, 7.099], [0.0, 5.436, 8.52], [2.726, 8.141, 8.501], [0.0, 0.0, 8.225], [2.687, 2.726, 8.227], [5.436, 5.435, 8.252], [8.185, 8.146, 8.225], [5.436, 10.872, 8.473], [8.146, 2.73, 8.5], [4.066, 6.638, 9.787], [6.894, 9.467, 9.718], [3.977, 1.404, 9.72], [6.805, 4.231, 9.787], [9.386, 6.833, 9.756], [1.291, 9.593, 9.718], [9.58, 1.279, 9.718], [1.486, 4.039, 9.757], [3.122, 4.989, 11.21], [6.145, 7.4, 10.5], [2.183, 0.516, 10.963], [4.727, 3.47, 10.503], [7.75, 5.881, 11.207], [10.374, 8.635, 10.91], [8.688, 10.355, 10.962], [0.497, 2.237, 10.909], [2.563, 0.162, 12.357], [-0.127, 2.796, 12.994], [11.0, 8.074, 12.993], [8.305, 10.713, 12.354]], "held_atoms": [0, 1, 2, 3, 4, 5, 6, 7, 8, 9, 10, 11, 12, 13, 14, 15, 16, 17, 18, 19, 20, 21, 22, 23, 24, 25, 26, 27, 28, 29, 30, 31], "kicked_atoms": [73], "direction_of_the_kick": [0, 0, 1], "moves_of_over_0.2_Å_by_the_end_of_the_trial_at_5.03_eV": {"Si 42": [-0.02, 0.08, 0.19], "Si 50": [-0.04, 0.1, 0.2], "Si 51": [-0.05, 0.07, 0.3], "Si 58": [-0.06, -0.08, 0.19], "Si 62": [0.02, 0.05, 0.29], "Si 63": [-0.23, -0.07, 0.3], "Si 64": [0.09, -0.06, -0.36], "Si 66": [0.0, -0.04, 0.29], "Si 67": [0.12, -0.16, 0.11], "Si 71": [-0.05, -0.05, 0.53], "H 72": [0.11, -0.18, 0.21], "Br 73": [0.34, -0.32, 3.06]}}, "run_times": ["r²SCAN relaxation in VASP (76 atoms): 215 s on 32 vCPUs (AMD EPYC).", "single point in VASP (r²SCAN), 7 runs (75 to 76 atoms): 101 to 599 s each on 32 vCPUs (AMD EPYC, Intel Xeon).", "single points of a free atom or molecule in VASP, in several spin states (r²SCAN) (1 atoms): 54 s on 16 vCPUs (AMD EPYC).", "a leg of a r²SCAN trajectory in VASP, 3 runs (76 atoms): 2,196 to 2,655 s each on 32 vCPUs (AMD EPYC, Intel Xeon).", "single points in VASP (r²SCAN, r²SCAN+rVV10, PBEsol, RPBE), 2 runs (75 to 76 atoms): 101 to 358 s each on 32 vCPUs (AMD EPYC).", "single points of a free atom or molecule in VASP, in several spin states (r²SCAN, r²SCAN+rVV10, PBEsol, RPBE) (1 atoms): 83 s on 16 vCPUs (AMD EPYC).", "r²SCAN single point in VASP, with Bader's charges by critic2 (76 atoms): 102 s on 32 vCPUs (AMD EPYC).", "single points in VASP (r²SCAN, HSE06), 2 runs (75 to 76 atoms): 722 to 1,184 s each on 32 vCPUs (AMD EPYC).", "single points of a free atom or molecule in VASP, in several spin states (r²SCAN, HSE06) (1 atoms): 62 s on 16 vCPUs (Intel Xeon)."]}